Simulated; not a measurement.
{"film": "amorphous In–Ga–Zn oxide (In:Ga:Zn = 4:2:3)", "defect": "one added H", "series": "Added H atoms in amorphous In–Ga–Zn oxide (In:Ga:Zn = 4:2:3), from site to site", "method": "Plane-wave PAW DFT in our DFT code, at the one k-point (¼, ¼, ¼) and at the film's own fixed lattice. r²SCAN found the structures, with the middle of a smooth cutoff at 330 eV in the searches and then at 540 eV. HSE06, DD-PBE0 and HISS are single points at those structures, at 510 eV. DD-PBE0 has 1/ε∞ = 0.267 of exact exchange, by the film's calculated ε∞, and HISS is a double range-separated hybrid. An even number of electrons was relaxed without spin, and then tested for a lower magnetic state in r²SCAN, but in the hybrids only at saddles with a narrow gap. \"HSE06, relaxed\" is no single point, but has each structure converged again in HSE06. At each charge DFT relaxed starting structures about the site, and for a full shell that stayed there a learned potential proposed more. The lowest form at the site was taken, which needn't be the lowest in the cell. Where hops were searched, it then settled, step by step, into any lower minimum that it reaches with its electrons kept, either over less than 0.2 eV or, if that minimum is no hop away, by a way no higher than its lowest hop. Values are for the settled form unless they say otherwise. H was searched throughout one sphere, of radius 3.5 Å about an O, so its forms lie at different places. At +1 it's a hydroxyl. At −1 it was searched as H⁻ on metal, and separately as a hydroxyl beside two electrons that metals trap within 4.2 Å of the H, and a level takes the lower of those in each method unless it says otherwise. That second search mostly began by drawing two metals together as the O between them made way. It had no learned potential, hops or settling, so how fast its form arises is unknown, and charge 0 wasn't started from it. A formation energy has the Fermi level at the conduction edge, counts O from ½O₂ and H from ½H₂ at rest, and has Kumagai and Oba's correction for a charge's images. A level (q/q′) is the Fermi level at which those charges tie. Levels are counted from the same method's conduction edge in the perfect cell, with its atoms at rest, so a negative one is in the gap and a positive one in the band. That edge is at Γ, from a 2×2×2 mesh. Electrons that spread over more than a quarter of the atoms are the band's, and give no value. Atoms' shares and charges, lengths and harmonic wavenumbers are r²SCAN's. A free energy adds the ideal gas and three modes for each atom that comes or goes, and no other change in the film's vibrations or edges. To see whether the glass itself had relaxed, each full shell's form was undone, with any missing O put back in the best of up to 25 holes. A form one hop away wasn't, and may include such a gain. It's the end of one of the lowest few hops, and others may end lower. In, Ga and Zn count as bonded to O within 2.65, 2.35 and 2.5 Å, and to H within 2.45, 2.2 and 2.25. A bond to O is broken or made if it passes that by 0.15 Å on both sides. Coordinates are in Å from the O, the vacant site, the H or the middle of two H.", "film's_making": "The film is modelled by 6 cubic, periodic and stoichiometric cells of 168 atoms, with no surface and no hydrogen of their own. A learned potential cooled each from a melt, at 10 K/ps from 1,900 to 700 K, at no pressure. 2 more of this film's cells were dropped for beginning to crystallise. r²SCAN relaxed the cells to zero pressure, though a cube keeps a shear stress of about 1 GPa, and aged them: it put a vacancy (neutral, and +2) or a proton at each O, or a hydride beside each metal atom, relaxed, undid that and relaxed again, and kept any form that was over 0.04 eV lower with no O–O or metal–metal bond. A wider search can still find lower ones. A sputtered or ALD film isn't made so, and its structure may differ.", "known_errors": "At 34 sites r²SCAN's search was repeated with twice the effort and another seed. Of their 60 forms, 49 kept their energy within 0.05 eV. Seven came out lower, by up to 0.4 eV (about 30% of r²SCAN's gap), and four higher, by up to 0.75. Forms in five compositions were relaxed again in cells eight times as large, in r²SCAN at the lower cutoff and with no new search. Some bare vacancies then gave their electrons to the band, and fell by 0.4 to 1.5 eV (30% of r²SCAN's gap or more), so the small cell can hold forms that a film wouldn't. They were all three neutral ones whose filled level lay within 0.3 eV of the conduction edge, three of 13 from there to 0.7, and seven of nine at +1 within 0.6, but none of 13 deeper forms. With electrons kept at the defect, 39 levels moved by 0.05 eV (root mean square; 4% of that gap), and 81 formation energies by 0.06, but 20 others, in which more than five atoms move over 0.5 Å, by 0.18 (15%). At the same structures, 16 r²SCAN levels differed in VASP by 0.04 eV, and 40 formation energies by 0.07 (root mean squares; 3 and 5% of the gap). From each method's conduction edge, 29 levels lay on average 0.57 eV higher in r²SCAN than in the RPA with G₀W₀'s edge, and 0.40 higher in HSE06 (19 and 14% of G₀W₀'s gap). DD-PBE0's and HISS's differed from the RPA's by 2 and 5% of it (root mean squares), though their gaps are 17% wider. Those tests were made before the hydroxyl was searched at −1. With about twice the starts its energy stayed within 0.05 eV at 17 of 24 sites, fell at six, by up to 0.3 eV (about 25% of r²SCAN's gap), and rose at one, by 0.4. A site then also starts from the whole cell's other minima, which lowered about one in eight, by a median of 0.3 eV and up to 1.2. Others may be missed by as much. In cells eight times as large, 20 forms with two electrons trapped beside one H were relaxed again too. Five of the nine whose filled level lay over r²SCAN's conduction edge or within 0.3 eV of it gave them to the band, but none of 11 deeper ones. With their electrons kept, their levels moved by 0.05 eV (root mean square; 3% of r²SCAN's gap). With the hydroxyl, 13 r²SCAN levels differed in VASP by 0.02 eV (2% of the gap), and 11 lay on average 0.57 eV over the RPA's, HSE06's 0.36 over, DD-PBE0's 0.04 under and HISS's 0.06 over (19, 12, 1 and 2% of G₀W₀'s gap). The correction for images puts its whole charge at the H, which by a model of two point charges lowers its level by about 0.02 eV.", "lab_check": "We found no measured thermodynamic level or formation energy of this defect in an amorphous film, so those and their trends with composition are unchecked. r²SCAN and HSE06 make H a shallow donor in crystalline ZnO, In₂O₃ and β-Ga₂O₃, as H or muonium is observed to be, while DD-PBE0 and HISS put its (+1/−1) level 0.3 eV under β-Ga₂O₃'s conduction edge. In dense amorphous InGaZnO₄ each method makes the lowest H⁺ stabler than the lowest H⁻ up to the conduction edge, in all eight cells, and in HSE06 no neutral atom was stable at any of 58 sites, as measured carriers and muons imply. A hydroxyl beside two trapped electrons, which was searched after that check, is stabler than the cell's lowest H⁺ at the edge in one of them in DD-PBE0 and HISS, and in none in r²SCAN or HSE06. With no bar set, H⁻'s filled level there (at the 50 or so sites where it stood out from the valence band) was on average 27% shallower in HSE06 than a measured state that grows with H but may be OH's, and 3 to 6% deeper in HISS and DD-PBE0. Five of hydrogen's harmonic wavenumbers in crystalline ZnO and In₂O₃ were 5.3% from measured ones in r²SCAN (root mean square, with the stretches' anharmonicity taken out), which just misses our bar of 5%. HSE06's gap of amorphous InGaZnO₄ is 21% under measured ones, and DD-PBE0's and HISS's are 8 to 9% over.", "cell": {"atoms": "In32 Ga16 Zn24 O96", "side_Å": 12.93, "film's_density_g/cm³": 6.04}, "site": "cell 2, site 107, an O that was chosen at random, apart from its cell's others", "cell's_gap_eV": {"r²SCAN": 1.25, "HSE06": 2.36, "DD-PBE0": 3.23, "HISS": 3.31, "HSE06, relaxed": 2.39}, "calculated_static_permittivity_in_the_correction": 13.1, "charges": [{"charge": "+1", "starting_structures": "53, of which 12 went to another place or bonding", "hydrogen_is": "a hydroxyl", "hydrogen": [{"nearest_O_Å": 1.017, "next_O_Å": 1.51, "between_those_O_Å": 2.52, "nearest_O's_metals": "Zn at 1.94 Å (5 O), In at 2.11 Å (5 O)", "Bader_charge_e": 0.62}], "from_the_chosen_site_Å": 3.12, "film's_change": {"furthest_move": "Zn by 1.21 Å", "move_over_0.5_Å": "1 Zn, 2 O and 1 Ga", "bonds_broken": "1 Ga–O and 1 Zn–O", "bonds_made": "1 Ga–O and 2 Zn–O"}, "atoms_within_3.5_Å_xyz": "H 0.00 0.00 0.00; O -0.61 0.35 -0.74; O 1.00 -0.56 0.98; Zn -2.12 0.87 0.36; In 0.17 -0.88 -2.27; Ga 2.41 0.45 0.39; Zn -0.24 -0.95 2.49; O 1.55 2.27 0.44; O 2.46 0.25 -1.49; O -1.18 2.63 0.76; O 0.34 -2.72 -1.31; In 1.53 -2.59 0.43; In 0.00 2.94 -1.02; O -2.01 0.14 2.38; O -0.44 -2.74 1.68", "H's_wavenumbers_cm⁻¹": [2680, 1355, 1045], "formation_energy_eV": {"r²SCAN": -0.94, "HSE06": -0.82, "DD-PBE0": -0.47, "HISS": -0.52, "HSE06, relaxed": -0.79}, "of_which_the_images'_correction_in_r²SCAN_eV": 0.11, "a_lower_form_one_hop_away": {"hop": "the proton moves to another O", "barrier_in_r²SCAN_eV": 0.63, "formation_energy_eV": {"r²SCAN": -1.07, "HSE06": -0.93, "DD-PBE0": -0.58, "HISS": -0.62, "HSE06, relaxed": -0.9}}, "to_add_for_a_free_energy_eV": {"for its H, against 0.05 bar of H₂": {"100 °C": 0.43}}}, {"charge": "0", "searched_without": "any start from the hydroxyl beside trapped electrons, which with one electron may be a form too, and the lowest", "starting_structures": "2, of which 2 gave electrons to the conduction band", "no_form": "r²SCAN found none here, and the hybrids weren't tried."}, {"charge": "−1", "searched_as": "H⁻ on metal", "starting_structures": "45, of which 4 went to another place or bonding and 11 gave electrons to the conduction band", "hydrogen_is": "H on metal", "hydrogen": [{"nearest_O_Å": 2.533, "its_metals": "Zn at 1.69 Å (4 O), In at 1.95 Å (5 O)", "Bader_charge_e": -0.46}], "from_the_chosen_site_Å": 2.44, "film's_change": {"furthest_move": "Zn by 1.39 Å", "move_over_0.5_Å": "1 Zn, 1 O and 1 Ga", "bonds_broken": "1 Ga–O and 1 Zn–O", "bonds_made": "1 In–O, 1 Ga–O and 1 Zn–O"}, "atoms_within_3.5_Å_xyz": "H 0.00 0.00 0.00; Zn -0.54 1.43 0.72; In -0.04 -1.86 -0.60; Ga 2.41 0.35 0.64; O 1.62 1.94 0.17; O -2.15 -0.97 -0.94; O 2.27 -1.14 -0.48; O -0.16 -2.21 1.54; O -0.85 2.54 -0.81; O 1.70 -0.13 2.27; O -2.28 0.60 1.62; O -0.06 -1.42 -2.68; Zn -1.46 -0.95 2.50; In 1.02 2.29 -1.86; In -1.60 0.04 -2.78; Ga 1.34 -1.86 2.61; O -0.53 2.49 2.39", "H's_wavenumbers_cm⁻¹": [1523, 872, 613], "highest_filled_Kohn–Sham_level_with_over_8%_on_H,_where_near_or_over_the_valence_edge_eV": {"r²SCAN": -1.01, "HSE06": -1.96, "DD-PBE0": -2.79, "HISS": -2.75, "HSE06, relaxed": -2.02}, "formation_energy_eV": {"r²SCAN": 1.17, "HSE06": 1.07, "DD-PBE0": 0.69, "HISS": 0.7, "HSE06, relaxed": 1.03}, "of_which_the_images'_correction_in_r²SCAN_eV": 0.12, "to_add_for_a_free_energy_eV": {"for its H, against 0.05 bar of H₂": {"100 °C": 0.3}}}, {"charge": "−1", "searched_as": "a hydroxyl beside two trapped electrons", "starting_structures": "93, of which 53 gave electrons to the conduction band, 2 went to another place or bonding and 4 trapped their charge elsewhere in the film", "hydrogen_is": "a hydroxyl", "hydrogen": [{"nearest_O_Å": 0.971, "next_O_Å": 2.35, "between_those_O_Å": 3.25, "nearest_O's_metals": "In at 2.30 Å (6 O), In at 2.33 Å (5 O), In at 2.33 Å (5 O)", "Bader_charge_e": 0.56}], "trapped_electrons": {"of_the_highest_filled_level": "In with 4 O has 21% (and gains 0.61 e), In with 5 O has 18% (and gains 0.48 e)", "closest_of_those_metals": "In–In at 3.18 Å, against 3.77 in the perfect film"}, "from_the_chosen_site_Å": 3.43, "film's_change": {"furthest_move": "O by 2.56 Å", "move_over_0.5_Å": "3 O", "bonds_broken": "1 In–O", "bonds_made": "1 In–O and 1 Ga–O"}, "atoms_within_3.5_Å_xyz": "H 0.00 0.00 0.00; O 0.56 -0.33 -0.72; O -1.57 -0.25 1.73; O -0.05 2.43 -0.62; Zn 0.70 2.19 1.09; O -1.45 -2.00 -0.64; In -0.93 -0.91 -2.42; In 0.75 -2.60 -0.45; O 2.38 1.39 0.39; In 1.65 1.37 -1.89; Ga -1.76 2.22 -1.21; Zn -0.66 -1.70 2.62; Ga 3.08 -0.27 0.84; O -1.49 1.08 -2.67; In -3.09 -0.94 0.49; O -3.06 1.36 -0.30; O 0.65 -2.90 1.67; O 2.31 -0.76 2.44; O 0.69 -2.19 -2.58; O 0.03 1.92 2.87; O 2.95 -1.83 -0.21", "H's_wavenumbers_cm⁻¹": [3638, 842, 769], "trapped_electrons'_Kohn–Sham_level_eV": {"r²SCAN": -0.28, "HSE06": -0.81, "DD-PBE0": -1.57, "HISS": -1.26, "HSE06, relaxed": -0.9}, "formation_energy_eV": {"r²SCAN": 0.97, "HSE06": 0.78, "DD-PBE0": 0.44, "HISS": 0.64, "HSE06, relaxed": 0.75}, "of_which_the_images'_correction_in_r²SCAN_eV": 0.08, "to_add_for_a_free_energy_eV": {"for its H, against 0.05 bar of H₂": {"100 °C": 0.44}}, "relaxed_at_+1,_in_r²SCAN_at_the_lower_cutoff": {"over_the_form_given_at_+1_eV": 1.24, "film's_furthest_atom_from_its_first_place_Å": 2.5}}], "level_(+1/−1)_from_the_conduction_edge_eV": {"r²SCAN": 0.95, "HSE06": 0.8, "DD-PBE0": 0.45, "HISS": 0.58, "HSE06, relaxed": 0.77}, "that_level_with_each_form_at_−1_eV": {"searched as H⁻ on metal": {"r²SCAN": 1.06, "HSE06": 0.95, "DD-PBE0": 0.58, "HISS": 0.61, "HSE06, relaxed": 0.91}, "searched as a hydroxyl beside two trapped electrons": {"r²SCAN": 0.95, "HSE06": 0.8, "DD-PBE0": 0.45, "HISS": 0.58, "HSE06, relaxed": 0.77}}, "that_level_with_the_lower_forms_one_hop_away_eV": {"r²SCAN": 1.02, "HSE06": 0.86, "DD-PBE0": 0.51, "HISS": 0.63, "HSE06, relaxed": 0.82}, "stable_charge_at_the_conduction_edge,_before_any_hop": {"r²SCAN": "+1", "HSE06": "+1", "DD-PBE0": "+1", "HISS": "+1", "HSE06, relaxed": "+1"}, "those_methods_agree_on_it": true, "notes": ["At charge +1, the film doesn't go back once the defect is undone, but in r²SCAN stays 0.75 eV over where it began.", "In the first form at −1, the film doesn't go back once the defect is undone, but in r²SCAN stays 0.25 eV over where it began.", "In the second form at −1, in r²SCAN, the highest filled level lies over the conduction edge or within 0.3 eV of it, so in a larger cell the band may take its electrons."], "note_on_the_runs": "A run of rough relaxations has up to four, with the time of all and the steps of the longest.", "run_times": ["rough r²SCAN relaxations of a search, in our DFT code, 32 runs (168 to 169 atoms): 41 to 515 s each on 8 vCPUs (AMD EPYC).", "relaxations with a learned potential, and not DFT, 2 runs (169 atoms): 5 to 6 s each on one shared H100.", "r²SCAN relaxation and single point, in our DFT code, 6 runs (168 to 169 atoms): 190 to 520 s each on 8 vCPUs (AMD EPYC, Intel Xeon).", "single points in HSE06, DD-PBE0, HISS, with the search for lower states, in our DFT code, 3 runs (168 to 169 atoms): 38 to 51 s each on one H200.", "HSE06 relaxation and single point, in our DFT code, 3 runs (168 to 169 atoms): 22 to 31 s each on one H200.", "r²SCAN force constants by finite differences, in our DFT code, 3 runs (169 atoms): 238 to 1,221 s each on 8 vCPUs (AMD EPYC, Intel Xeon).", "the molecule H₂ in each method, in our DFT code (2 atoms): 179 s on 8 vCPUs (AMD EPYC).", "rough r²SCAN relaxations of a search, in our DFT code, 26 runs (168 to 169 atoms): 126 to 1,824 s each on 4 vCPUs (AMD EPYC, Intel Xeon).", "single points in HSE06, DD-PBE0, HISS, with the search for lower states, in our DFT code (169 atoms): 42 s on one H100.", "HSE06 relaxation and single point, in our DFT code (169 atoms): 29 s on one H100.", "single points in r²SCAN, HSE06, DD-PBE0, HISS, with the search for lower states, in our DFT code (168 atoms): 125 s on one H200.", "single points in HSE06, with the search for lower states, in our DFT code (168 atoms): 36 s on one H200."]}